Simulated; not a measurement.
{"film": "amorphous In–Ga–Zn oxide (In:Ga:Zn = 2:1:1)", "defect": "one added H", "method": "Plane-wave PAW DFT in VASP 6.6.1, with the potentials In_d, Ga_d_GW, Zn, O and H, at 450 eV, in a periodic amorphous cell of about 72 metal atoms, made self-consistent at the one k-point (¼, ¼, ¼). Each run begins with a rough one in PBEsol, which in a charged cell gives a BRMIX warning, as it starts from neutral atoms. Every run is a single point at a structure that r²SCAN relaxed in our DFT code, in a cell that a learned potential had quenched. A defect's structure is a minimum from a search about one site. It needn't be the lowest there, nor its charge the stable one. The cell has one defect for about 100 O, and a uniform background cancels any charge. Its O are matched to the perfect film's by the least movement, which also names any vacant site, and a distance from the defect is from the nearest of that site and its H. r²SCAN and LAK are meta-GGAs, and HSE06 is a screened hybrid. A shift is a core electron's binding energy, as XPS sees it, less its element's mean in the perfect cell. An initial-state shift has no hole, and is that of the depth of r²SCAN's 1s level, for the metals too. A shift with the hole comes from the cost in total energy of taking an electron from one atom's O 1s, In 3d, Ga 2p or Zn 2p shell and out of the cell, while the valence electrons relax, without spin, and the atoms and the other core electrons are held. That cost less the 1s level's depth is set against its mean over eight O, or two atoms of that metal, drawn at random from the perfect cell, and the difference is added to the initial-state shift. A defect's cell is aligned with the perfect one on the levels of the half of the atoms that lie furthest from the defect. The atoms described are any hydroxyl's O, the nearest metal to any H on metal and, where electrons are trapped, the nearby metal or pair of metals whose spheres gain most s electrons in r²SCAN. Beside an H, those must also match the metals that hold the electrons in our DFT code. If that leaves no O or no metal, the most changed one is added, which is that within 4 Å whose 1s level the defect moves most, up or down. In, Ga and Zn count as bonded to O within 2.65, 2.35 and 2.5 Å, and to H within 2.45, 2.2 and 2.25, and H to O within 1.3.", "film's_making": "The film is modelled by 8 cubic, periodic and stoichiometric cells of 171 atoms, with no surface and no hydrogen of their own. A learned potential cooled each from a melt, at 10 K/ps from 1,900 to 700 K, at no pressure. r²SCAN relaxed the cells to zero pressure, though a cube keeps a shear stress of about 1 GPa, and aged them: it put a vacancy (neutral, and +2) or a proton at each O, or a hydride beside each metal atom, relaxed, undid that and relaxed again, and kept any form that was over 0.04 eV lower with no O–O or metal–metal bond. A wider search can still find lower ones. A sputtered or ALD film isn't made so, and its structure may differ.", "known_errors": "An initial-state shift can have the wrong sign beside a defect: in our first 450 or so defects, r²SCAN's hole added 0.4 to 1.0 eV at a hydroxyl, and took 0.3 to 1.0 eV from a metal with trapped electrons, 0.2 ± 0.1 from a hydride's metal and 0.1 ± 0.2 from an O beside a vacancy. Beside a charged defect that was alone, with no free carriers, the shifts would be roughly 0.2 eV higher for each positive charge and lower for each negative one, which can be 100% of them, and that isn't added. The few drawn atoms leave the zero of the shifts with a hole unsure by about 0.04 eV, or 8% of a shift of 0.5 eV. In five defects' cells, a cutoff of 600 eV or four k-points moved r²SCAN's shifts by at most 0.01 eV, or 2% of their mean size. Between gases, such shifts were within about 5% of those of PySCF with all electrons, though each metal had only two or three gases. No larger cell was tried, and no second code has repeated a film.", "lab_check": "Against hydroxyls' measured O 1s shifts in eight crystalline hydroxides and oxyhydroxides, r²SCAN's were 14% (0.16 eV) off on average, mostly too small, which passes our bar of 25%. LAK's and HSE06's were 12% off. In amorphous InGaZnO₄, ZnGa₂O₄ and ZnAl₂O₄, seven separations of O 1s from a metal's line, less the same in that metal's own oxide, were 92% (0.23 eV) off in r²SCAN, which misses that bar, though the sources themselves scatter by 0.1 to 0.3 eV. The shifts of metal–metal bonds in GaSe and InSe had the right sign and were 33% too small, but are too few for a test. No shift at a vacancy or a hydride was checked.", "series": "XPS shifts: added H atoms in amorphous In–Ga–Zn oxide (In:Ga:Zn = 2:1:1)", "cell": {"name": "cell 2, site 155", "atoms_with_no_defect": "In36 Ga18 Zn18 O99", "side_Å": 13.01, "film's_density_g/cm³": 6.1}, "charge": "−1", "hydrogen_is": "H on metal", "atoms_within_4_Å_of_the_defect_or_described_below,_by_their_numbers_in_this_cell,_xyz_in_Å": "H 171: 0.00 0.00 0.00; In 34: 1.73 -0.27 -0.07; O 125: 0.02 2.06 -1.56; Ga 47: -1.61 1.98 -0.71; O 94: -1.55 1.87 1.08; Zn 66: -2.23 -1.28 -0.75; Zn 71: 0.32 2.13 1.64; In 15: -0.25 0.20 -2.69; O 140: -1.59 -2.02 0.96; O 133: 1.88 0.79 1.86; O 97: -2.22 0.49 -1.65; O 78: 1.24 -2.53 0.22; O 155: 1.68 -0.62 -2.26; O 130: -0.91 -1.83 -2.11; Ga 49: -1.04 -1.53 2.61; Zn 62: 0.97 -2.64 -2.06; O 151: 3.15 1.50 -0.66; O 159: 0.69 -1.65 3.21; In 3: -0.56 -3.72 0.31; O 96: 1.53 3.43 0.62; O 143: 3.64 -1.21 -0.18; O 128: -2.01 -0.10 3.34; In 8: 1.96 2.91 -1.72", "about_this_form": ["This form came from a search for H on metal, which usually isn't the lowest at this charge: in r²SCAN a hydroxyl beside a metal–metal bond is often lower.", "The film doesn't go back once this defect is undone, so its changes include a lasting rearrangement."], "atoms": [{"line": "O 1s of atom 125", "is": "the most changed O within 4 Å", "neighbours_(and_how_many_O_each_metal_has)": "Ga at 1.84 Å (4 O), In at 2.13 Å (6 O), In at 2.19 Å (6 O)", "from_the_defect_Å": 2.58, "in_the_perfect_film": "Ga at 1.92 Å (4 O), In at 2.21 Å (6 O), In at 2.24 Å (6 O), In at 2.28 Å (6 O)", "moved_from_there_Å": 0.98, "initial-state_shift_in_r²SCAN_eV": -0.55, "of_which_the_change_from_the_perfect_film_eV": -0.95, "shift_with_the_hole_eV": {"r²SCAN": -0.59, "LAK": -0.6, "HSE06": -0.61}}, {"line": "In 3d of atom 34", "is": "the nearest metal to an H on metal", "neighbours": "O at 2.13, 2.20, 2.22, 2.33 and 2.34 Å; H at 1.75 Å; nearest metal Zn at 3.03 Å", "from_the_defect_Å": 1.75, "in_the_perfect_film": "O at 2.16, 2.16, 2.17, 2.23, 2.24 and 2.29 Å; nearest metal Zn at 2.99 Å", "moved_from_there_Å": 0.2, "initial-state_shift_in_r²SCAN_eV": -0.05, "of_which_the_change_from_the_perfect_film_eV": -0.34, "shift_with_the_hole_eV": {"r²SCAN": -0.28, "LAK": -0.26, "HSE06": -0.32}}], "other_atoms_within_4_Å": {"columns": "the atom (and its neighbours), its distance from the defect in Å, its initial-state shift in r²SCAN, and the change in that from the perfect film, in eV", "rows": ["Ga 47 (4 O) 2.65 -0.45 -0.26", "O 94 (InGaZn) 2.66 0.16 -0.12", "Zn 66 (4 O) 2.68 -0.26 -0.13", "Zn 71 (4 O) 2.71 0.03 -0.04", "In 15 (6 O) 2.71 -0.48 -0.11", "O 140 (InGaZn) 2.75 0.00 -0.12", "O 133 (In3Zn) 2.76 -0.04 -0.34", "O 97 (InGaZn2) 2.81 -0.39 -0.19", "O 78 (In2GaZn) 2.83 0.00 -0.14", "O 155 (In2GaZn) 2.88 -0.10 -0.07", "O 130 (In2Zn2) 2.93 -0.74 -0.09", "Ga 49 (4 O) 3.20 0.06 -0.01", "Zn 62 (5 O) 3.49 -0.03 0.04", "O 151 (In3Zn) 3.55 -0.02 -0.12", "O 159 (In2Ga) 3.68 -0.07 0.02", "In 3 (5 O) 3.77 0.13 -0.10", "O 96 (In2GaZn) 3.81 0.06 -0.11", "O 143 (In2GaZn) 3.84 -0.20 -0.03", "O 128 (In3Ga) 3.90 0.43 -0.02", "In 8 (6 O) 3.91 -0.36 -0.28"]}, "initial-state_shifts_in_r²SCAN_of_the_cell's_99_O": {"mean_change_from_the_perfect_film_of_the_13_within_4_Å_eV": -0.18, "greatest_eV": {"here": 0.93, "at_the_same_sites_in_the_perfect_film": 1.22}, "number_over_+0.8_eV": {"here": 1, "at_the_same_sites_in_the_perfect_film": 1}}, "rough_addition_to_the_shifts_beside_the_defect_if_it_were_alone,_with_no_background_or_free_carriers,_as_a_point_charge_in_the_film's_calculated_static_permittivity_eV": -0.19, "mean_seconds_for_one_hole_on_16_vCPUs,_with_the_last_two_starting_from_r²SCAN's_orbitals": {"the start in PBEsol": 258, "r²SCAN": 490, "LAK": 660, "HSE06": 3090}, "run_times": ["r²SCAN ground state, with core levels and field gradients, in VASP, 2 runs (171 to 172 atoms): 487 to 761 s each on 16 vCPUs (AMD EPYC).", "single points with a core hole in r²SCAN, then LAK, then HSE06, in VASP, 2 runs (172 atoms): 4,188 to 4,814 s each on 16 vCPUs (AMD EPYC, Intel Xeon).", "LAK ground state, with core levels and field gradients, in VASP (172 atoms): 1,091 s on 16 vCPUs (AMD EPYC).", "HSE06 ground state, with core levels and field gradients, in VASP (172 atoms): 3,990 s on 16 vCPUs (AMD EPYC)."]}